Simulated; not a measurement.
{"material": "amorphous SiO₂/largely crystalline HfO₂ with an oxide layer of 50% La and 50% Li", "family": "dipole layers between amorphous silica and largely crystalline hafnia", "design": {"dopant": "La", "codopant": "Li", "share": 50}, "added_cations_1e14_per_cm2": {"La": 3.63, "Li": 3.63}, "method": "Learned potentials made this structure. NEP89 quenched the two films, and PET-MAD relaxed them, and then, with every mass set to 25 u, melted the middle of the stack at 5000 K, held it at 3200 K for 4.5 ps, cooled it to 1400 K in 9 ps and then to 100 K, and relaxed it. r²SCAN at 500 eV (PAW, Γ point, dipole correction) then relaxed it for up to 12 steps, towards 0.12 eV/Å. Atoms tagged 0 stayed where the potentials put them, and those tagged 2 moved as one body. The undoped stacks' and crystalline oxides' values were calculated beforehand in the DFT code, with the same PAW files. A threshold shift is the vacuum step of a blank, which is the same stack with a layer of HfO₂, less this stack's.", "check_against_measurements": "This method missed its check: for six elements, differences between mean shifts were 0.32 V off, where 0.25 was allowed and predicting no change gives 0.44. That supports a large change's direction, and not its size. The other quantities are unchecked. No measured shift was compared for Li.", "limits": "There is no silicon channel, gate metal or fixed charge, and the layer was put at the interface by hand. The potentials have no explicit long-range electrostatics. PET-MAD's energies favour large dipoles more than r²SCAN's do, so it probably exaggerates differences between layers. The slab's free faces can set its gap. The melt's height is fixed by an assumed volume for each oxide, which the added thickness mostly repeats.", "note": "This is one small glass. Its step scatters from glass to glass by 0.6 to 1.2 V, depending on the layer, so only the mean of many is a prediction. A state's shares are as the DFT code divides it among the atoms, and another division would give other shares.", "zero_of_the_shifts": "The blank only adds HfO₂ to HfO₂, which should shift nothing, yet its vacuum step lies 0.26 ± 0.05 V from that of the stack with no layer, for an unknown cause. So the zero of these shifts is unsure by about that much, and those from the blank were mostly more negative than the measured ones.", "threshold_shift_of_all_cells_V": {"mean": -0.989, "standard_error": 0.079, "cells": 128, "mean_from_the_stack_with_no_layer": -0.724}, "r2SCAN": {"vacuum_step_hafnia_less_silica_eV": 1.908, "slab_gap_eV": 2.46, "highest_filled_state_shares": {"O": 0.96, "Si": 0.0, "Hf": 0.04, "Li": 0.0, "La": 0.0}, "lowest_empty_state_shares": {"O": 0.68, "Si": 0.3, "Hf": 0.0, "Li": 0.02, "La": 0.0}, "threshold_shift_V": -2.915, "largest_force_left_eV_per_angstrom": 0.11, "dopants": {"La": {"effective_coordination_number": 5.59, "oxygen_bond_angstrom": 2.41, "share_of_its_oxygens_on_Si": 0.5, "share_of_its_oxygens_on_Hf": 0.75}, "Li": {"effective_coordination_number": 3.49, "oxygen_bond_angstrom": 1.959, "share_of_its_oxygens_on_Si": 0.67, "share_of_its_oxygens_on_Hf": 0.33}}, "Si_O_Si_bridges": 42, "oxygens_on_one_Si": 12, "O_O_bonds": 0}, "structure_from_the_learned_potentials": {"cell_angstrom": [10.5, 10.5, 28.0], "elements": "O Si O Si O O O O O O Si O Si O O O O Si O Si O O O Si O O Si O O O O Si Si Si O O Si O Si O O O O O O O Si Si Si O Si O Si Si O Si O O O O Si O Si Si O O O O O O Si O O Hf O O Hf Hf Hf Hf O Hf O O Hf O Hf Hf Hf Hf O Hf O O O Hf O O Hf Hf O O O O O O O O O O O Hf Hf O O O O O Hf O Hf Hf O Hf Hf O O O Hf O O O O O O O Hf O O O O O O O O O O Li La Li La Li O O O La La O Li O", "tags": "0111001110100100101001000110011000001110001100011101000001111011111110112112122221121222211112211221122221221212112122212112111222211211111212111111111111111111", "positions_angstrom": [[3.092, 1.121, 7.568], [0.833, 9.468, 10.39], [5.517, 6.029, 9.385], [6.943, 0.096, 10.703], [2.183, 6.984, 5.777], [3.866, 6.94, 7.818], [1.845, 2.037, 9.756], [10.25, 8.41, 9.739], [2.148, 0.705, 12.215], [9.058, 6.115, 8.486], [1.976, 9.771, 13.004], [5.565, 9.463, 7.41], [1.804, 0.98, 8.534], [2.099, 4.65, 15.172], [3.583, 2.873, 5.754], [0.832, 9.074, 6.416], [9.061, 3.624, 10.573], [8.568, 6.41, 6.976], [1.875, 9.974, 9.222], [7.041, 9.083, 7.972], [3.903, 4.361, 8.051], [10.422, 5.92, 10.615], [1.005, 6.893, 8.089], [4.42, 4.039, 6.537], [9.868, 6.897, 6.087], [7.502, 10.071, 12.078], [5.196, 1.93, 12.104], [9.535, 0.22, 5.408], [8.294, 2.97, 8.037], [9.439, 1.121, 14.26], [5.475, 0.828, 10.88], [8.001, 0.454, 5.94], [0.483, 0.132, 6.142], [3.167, 1.306, 5.963], [6.786, 10.088, 5.202], [8.024, 4.979, 6.353], [3.827, 4.684, 11.68], [7.787, 5.823, 11.031], [9.218, 5.063, 11.362], [7.524, 7.674, 7.218], [7.779, 2.079, 5.762], [0.487, 0.898, 7.589], [7.009, 9.347, 9.572], [7.708, 5.047, 14.981], [7.997, 10.326, 7.47], [5.934, 3.531, 6.744], [3.774, 6.914, 6.173], [7.925, 2.928, 9.66], [1.146, 1.649, 11.322], [1.522, 8.818, 11.704], [7.532, 3.424, 6.686], [5.337, 5.291, 11.807], [3.947, 5.738, 8.924], [5.308, 9.598, 5.813], [4.627, 8.132, 5.462], [0.841, 7.464, 6.565], [4.285, 0.281, 5.396], [7.85, 1.32, 9.962], [6.539, 2.671, 12.528], [0.076, 0.421, 10.723], [0.243, 0.545, 15.025], [4.343, 5.45, 5.709], [10.331, 6.82, 9.27], [6.355, 5.257, 10.554], [6.551, 3.757, 9.885], [2.944, 5.051, 12.903], [0.763, 2.941, 12.063], [3.153, 5.296, 10.255], [10.232, 0.034, 16.494], [1.712, 0.873, 5.331], [9.046, 5.825, 14.484], [4.089, 3.047, 11.425], [3.618, 3.117, 20.791], [6.365, 1.354, 17.414], [6.417, 1.064, 15.229], [8.818, 8.364, 22.745], [4.915, 10.221, 14.845], [10.115, 3.112, 22.374], [2.204, 8.365, 21.273], [4.867, 3.113, 22.375], [6.338, 10.113, 20.983], [8.968, 3.177, 18.573], [5.032, 2.898, 16.931], [8.867, 6.612, 20.788], [9.049, 10.03, 18.559], [8.818, 1.366, 22.745], [10.115, 6.612, 22.373], [10.116, 10.112, 22.374], [7.452, 1.363, 21.27], [1.172, 1.394, 17.522], [10.17, 1.227, 18.866], [3.842, 3.164, 18.691], [7.541, 3.127, 17.01], [8.867, 10.112, 20.788], [3.569, 8.366, 22.749], [6.169, 4.938, 16.808], [8.89, 7.345, 14.036], [3.568, 4.87, 22.749], [2.202, 4.866, 21.274], [3.616, 6.624, 18.604], [4.974, 4.921, 18.491], [0.759, 4.863, 22.796], [3.568, 1.366, 22.748], [8.818, 4.864, 22.746], [1.09, 6.615, 20.984], [7.552, 10.029, 17.153], [8.869, 3.113, 20.787], [6.012, 8.362, 22.793], [7.675, 1.435, 19.031], [6.34, 3.112, 20.985], [2.427, 3.096, 17.231], [4.866, 10.112, 22.374], [6.29, 8.348, 17.392], [1.516, 1.487, 15.3], [6.011, 1.363, 22.796], [3.263, 9.266, 13.842], [1.089, 3.113, 20.986], [1.09, 10.115, 20.985], [7.453, 4.863, 21.27], [4.943, 1.296, 18.861], [2.202, 1.364, 21.274], [8.859, 6.626, 18.695], [10.025, 8.289, 18.331], [7.452, 8.364, 21.27], [3.663, 10.088, 18.681], [2.496, 4.862, 19.141], [7.599, 8.402, 19.14], [3.618, 10.114, 20.79], [4.866, 6.612, 22.374], [6.339, 6.612, 20.983], [3.618, 6.616, 20.789], [7.745, 4.808, 19.155], [10.357, 3.035, 17.063], [0.76, 8.363, 22.797], [6.091, 8.703, 14.917], [4.932, 8.402, 18.821], [1.045, 4.79, 16.934], [2.445, 1.424, 19.184], [10.166, 5.147, 18.435], [0.76, 1.362, 22.798], [4.504, 1.234, 13.391], [6.011, 4.862, 22.796], [2.25, 10.176, 17.311], [2.472, 8.322, 19.198], [2.236, 6.557, 17.067], [0.69, 9.788, 14.021], [4.896, 10.153, 16.855], [9.273, 0.51, 8.944], [3.471, 6.512, 14.939], [1.14, 4.346, 13.29], [7.858, 2.793, 14.401], [1.304, 8.431, 17.706], [4.905, 6.855, 16.824], [4.988, 4.807, 15.198], [9.446, 4.96, 12.975], [3.52, 2.95, 15.056], [8.233, 9.42, 14.177], [7.456, 6.648, 17.192], [3.612, 2.875, 9.57], [10.234, 5.562, 15.529]]}, "structure_after_r2SCAN": {"cell_angstrom": [10.5, 10.5, 28.0], "elements": "O Si O Si O O O O O O Si O Si O O O O Si O Si O O O Si O O Si O O O O Si Si Si O O Si O Si O O O O O O O Si Si Si O Si O Si Si O Si O O O O Si O Si Si O O O O O O Si O O Hf O O Hf Hf Hf Hf O Hf O O Hf O Hf Hf Hf Hf O Hf O O O Hf O O Hf Hf O O O O O O O O O O O Hf Hf O O O O O Hf O Hf Hf O Hf Hf O O O Hf O O O O O O O Hf O O O O O O O O O O Li La Li La Li O O O La La O Li O", "tags": "0111001110100100101001000110011000001110001100011101000001111011111110112112122221121222211112211221122221221212112122212112111222211211111212111111111111111111", "positions_angstrom": [[3.092, 1.121, 7.568], [0.774, 9.457, 10.226], [5.5, 6.041, 9.374], [6.818, 0.116, 10.674], [2.183, 6.984, 5.777], [3.866, 6.94, 7.818], [1.809, 2.06, 9.709], [10.155, 8.447, 9.573], [2.082, 0.584, 11.991], [9.058, 6.115, 8.486], [1.924, 9.63, 12.732], [5.565, 9.463, 7.41], [1.804, 0.98, 8.534], [1.56, 4.714, 14.86], [3.583, 2.873, 5.754], [0.832, 9.074, 6.416], [9.043, 3.657, 10.528], [8.568, 6.41, 6.976], [1.889, 9.956, 9.137], [7.041, 9.083, 7.972], [3.903, 4.361, 8.051], [10.382, 5.97, 10.617], [1.005, 6.893, 8.089], [4.42, 4.039, 6.537], [9.868, 6.897, 6.087], [7.147, 10.076, 12.107], [5.119, 1.962, 11.911], [9.535, 0.22, 5.408], [8.294, 2.97, 8.037], [9.387, 1.022, 13.5], [5.355, 0.884, 10.651], [8.001, 0.454, 5.94], [0.483, 0.132, 6.142], [3.167, 1.306, 5.963], [6.786, 10.088, 5.202], [8.024, 4.979, 6.353], [3.743, 4.696, 11.585], [7.734, 5.829, 11.016], [9.167, 5.09, 11.338], [7.524, 7.674, 7.218], [7.779, 2.079, 5.762], [0.487, 0.898, 7.589], [7.005, 9.356, 9.559], [7.418, 4.953, 14.626], [7.997, 10.326, 7.47], [5.934, 3.531, 6.744], [3.774, 6.914, 6.173], [7.891, 2.929, 9.665], [1.073, 1.612, 11.233], [1.472, 8.682, 11.448], [7.532, 3.424, 6.686], [5.244, 5.294, 11.761], [3.947, 5.738, 8.924], [5.308, 9.598, 5.813], [4.627, 8.132, 5.462], [0.841, 7.464, 6.565], [4.285, 0.281, 5.396], [7.806, 1.324, 9.974], [6.479, 2.673, 12.311], [0.016, 0.411, 10.548], [0.062, 0.491, 14.454], [4.343, 5.45, 5.709], [10.31, 6.834, 9.254], [6.31, 5.249, 10.552], [6.528, 3.787, 9.81], [2.764, 4.994, 12.746], [0.759, 2.911, 11.991], [3.066, 5.362, 10.194], [9.81, 0.054, 15.835], [1.712, 0.873, 5.331], [8.744, 5.849, 14.362], [4.017, 3.091, 11.257], [3.159, 3.067, 20.315], [5.997, 1.306, 17.01], [6.368, 0.933, 14.848], [8.36, 8.314, 22.27], [4.815, 10.184, 14.451], [9.656, 3.062, 21.898], [1.745, 8.315, 20.797], [4.408, 3.063, 21.9], [5.88, 10.063, 20.508], [8.592, 3.139, 18.141], [4.674, 2.817, 16.462], [8.409, 6.562, 20.312], [8.637, 9.951, 18.214], [8.359, 1.316, 22.27], [9.656, 6.562, 21.898], [9.658, 10.062, 21.899], [6.993, 1.313, 20.794], [0.77, 1.35, 17.025], [9.747, 1.156, 18.332], [3.468, 3.078, 18.24], [7.186, 3.039, 16.588], [8.408, 10.062, 20.312], [3.11, 8.316, 22.273], [5.805, 4.881, 16.439], [8.609, 7.3, 13.733], [3.11, 4.819, 22.274], [1.744, 4.816, 20.798], [3.235, 6.622, 18.192], [4.535, 4.841, 18.065], [0.301, 4.813, 22.32], [3.11, 1.316, 22.272], [8.36, 4.814, 22.271], [0.631, 6.565, 20.509], [7.212, 9.954, 16.768], [8.41, 3.063, 20.312], [5.553, 8.312, 22.318], [7.254, 1.371, 18.616], [5.882, 3.062, 20.509], [2.049, 3.04, 16.793], [4.408, 10.062, 21.899], [5.919, 8.284, 16.981], [1.265, 1.463, 14.841], [5.552, 1.312, 22.321], [3.231, 9.105, 13.486], [0.631, 3.063, 20.511], [0.631, 10.065, 20.51], [6.994, 4.813, 20.794], [4.532, 1.253, 18.432], [1.743, 1.314, 20.798], [8.503, 6.534, 18.201], [9.617, 8.246, 17.844], [6.993, 8.313, 20.795], [3.22, 10.049, 18.215], [2.025, 4.835, 18.622], [7.202, 8.289, 18.693], [3.159, 10.064, 20.314], [4.407, 6.562, 21.898], [5.88, 6.562, 20.507], [3.16, 6.566, 20.314], [7.281, 4.761, 18.62], [9.966, 3.029, 16.574], [0.302, 8.313, 22.322], [5.88, 8.592, 14.718], [4.514, 8.419, 18.378], [0.735, 4.776, 16.737], [2.002, 1.366, 18.698], [9.773, 4.968, 18.229], [0.302, 1.312, 22.322], [4.34, 1.279, 13.141], [5.552, 4.812, 22.32], [1.796, 10.103, 16.833], [2.043, 8.298, 18.737], [1.858, 6.61, 16.678], [0.644, 9.621, 13.718], [4.512, 10.189, 16.389], [9.214, 0.508, 8.993], [3.083, 6.579, 14.66], [0.876, 4.424, 13.096], [7.854, 2.69, 14.207], [0.906, 8.361, 17.228], [4.525, 6.809, 16.479], [4.61, 4.844, 14.849], [9.42, 4.941, 12.934], [3.104, 3.03, 14.622], [8.073, 9.384, 14.222], [7.072, 6.602, 16.729], [3.532, 2.899, 9.468], [9.726, 5.78, 15.628]]}, "run_times": ["melt and quench of 2 cells with the learned potential PET-MAD, 64 runs (160 atoms): 3,018 to 5,734 s each on 4 vCPUs (AMD EPYC, Intel Xeon).", "r²SCAN relaxation, 128 runs (160 atoms): 147 to 932 s each on 16 vCPUs (AMD EPYC, Intel Xeon).", "HSE06 single point, 4 runs (160 atoms): 391 to 880 s each on 16 vCPUs (AMD EPYC, Intel Xeon)."]}